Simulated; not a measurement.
{"formula": "MgHg3Te4", "space_group": "P-43m", "property": "point defect", "of": {"defect": "Hg vacancy"}, "method": {"name": "r²SCAN+rVV10 supercell at one k-point, searched from several starting structures in PBEsol, corrected for its size, and set against HSE06's band edges", "program": "VASP 6.6.1, with our DFT code for the band edges and the permittivity, and pydefect 0.10.1 for the correction", "known_error": "This sort of defect wasn't checked systematically, but donors' levels deeper than 0.1 eV were 0.4 eV from measured ones on average, and anion vacancies' 0.6 eV; formation energies were 0.5 eV off for Schottky and Frenkel pairs, nearly all in halides, and a like calculation of neutral oxygen vacancies was 0.8 eV off."}, "notes": ["Charges from +4 to −2 were calculated, in a supercell of 48 atoms whose images lie 11.3 Å apart. There, at one mean-value k-point, away from Γ, VASP relaxed 24 defect structures with PBEsol, and then, with r²SCAN+rVV10, the best at each charge that the defect held. A relaxation stops, often at its first step in the second functional, once it is predicted to gain under 4 meV more in the first or 8 meV in the second, and that gain is counted. One that runs out of steps may have up to 50 meV left. The size correction (after Kumagai and Oba) uses a static permittivity of 16.8, from our DFT code's perturbation theory with r²SCAN. That functional gives this crystal a direct gap of only 0.40 eV, so the permittivity is a rough one, from a coarse k-mesh that avoids the points of high symmetry.", "The remaining notes are on the crystal's structure and ground state.", "The ground state's two gaps alone don't show whether spin–orbit coupling has inverted the bands.", "With spin–orbit coupling a gap in r²SCAN+rVV10 is usually too narrow, unless the bands are inverted, so it needn't be nearer the real one than the gap without."], "caution": "Some of these results are doubtful; see the notes after them.", "structure": {"cell": {"a": 6.504}, "sites": [["Mg", "1a", 0, 0, 0], ["Hg", "3c", 0, 0.5, 0.5], ["Te", "4e", 0.2473, 0.2473, 0.2473]], "relaxed_in": "r²SCAN+rVV10", "starting_structure": "a calculated one, made by putting other elements into a structure from the Materials Project or the Crystallography Open Database and relaxing it with the learned potential PET-OMat"}, "values": {"host_band_gap_eV": 0.77, "stable_charges": [2, 0, -2], "further_charges_may_be_stable": true, "transition_levels": [{"charges": "+2/0", "above_valence_band_eV": 0.02, "below_conduction_band_eV": 0.74}, {"charges": "0/-2", "above_valence_band_eV": 0.24, "below_conduction_band_eV": 0.52}], "formation_energy_with_fermi_level_at_valence_band_top_eV": {"+2": 1.53, "0": 1.58, "-2": 2.07}, "formation_energy_with_fermi_level_in_mid_gap_eV": 1.3, "growth_for_these_energies": {"favours_the_defect": "most", "chemical_potentials_from_elements_at_0_K_eV": {"Hg": -0.23}, "in_equilibrium_with": ["the phases into which the crystal would decompose, in its place", "solid HgTe from the Materials Project", "solid MgTe from the Materials Project", "solid MgTe₂ from the Materials Project"]}, "opposite_growth": {"chemical_potentials_from_elements_at_0_K_eV": {"Hg": 0.0}, "in_equilibrium_with": ["the phases into which the crystal would decompose, in its place", "elemental Hg"], "adds_to_formation_energy_eV": 0.23}}, "ground_state": {"method": "r²SCAN+rVV10", "program": "our DFT code", "energy_above_hull_meV_per_atom": 13, "magnetic_order": "none"}, "notes_on_the_results": {"notes": ["Aligned by the mean electrostatic potential, HSE06's valence-band top lies 0.21 eV below r²SCAN+rVV10's, and its conduction-band bottom 0.19 eV above r²SCAN+rVV10's, whose gap is 0.36 eV with the supercell's settings. These values leave out spin–orbit coupling, which narrows the ground state's gap by 0.24 eV. Unless it is said below, a deep level stays put while those edges move, so its depth changes by that edge's shift.", "The level (+2/0) takes more than one electron at once, and there the charge +1 lies at most 0.02 eV higher (which is what a free hole adds to the charge of 0), so the size of any negative U isn't known. The level (0/−2) takes more than one electron at once, but there the charge −1 lies 0.08 eV higher with its hole self-trapped (and its self-interaction taken out), so near that a negative U isn't shown.", "At a charge of −2, its 4 nearest Te (at first 2.83 Å away) move about 0.35 Å inwards. At a charge of 0, its 4 nearest Te (at first 2.83 Å away) move by 0.3 to 0.7 Å inwards, and two Te have formed a bond of 2.82 Å. At a charge of +2, one Te atom nearby moves 2.5 Å, into the empty site, and then has 2 Te at 2.79 Å and 1 Mg at 3.34 Å.", "These energies put the crystal 13 meV per atom above its competing phases of other formulas, which is within the functional's error, so it is taken as level with them, which narrows the chemical potentials' range or fixes them.", "The following capture's numbers are only for information, and aren't settled, since one of its two states is never stable. At a charge of −1 the defect can capture an electron from the conduction-band bottom, which frees 0.60 eV. The atoms then move, by 9.3 amu^½ Å in mass-weighted distance, and give 0.39 eV to phonons, so the emission peaks at 0.21 eV. Of that relaxation, 0.10 eV is the correction for the cell's size, mostly for the ions' polarisation beyond it. The motion and its forces are only those within the cell. By the forces that set off that motion, the phonons' mean energy is 11 meV, and so the Huang–Rhys factor is 34. That makes the band 0.16 eV wide at half its height in the cold, and 0.34 eV at 300 K. The two states' parabolas cross 0.03 eV up, which is the classical barrier to capture without light. Any error in HSE06's gap passes into these energies. This capture is at the level (−1/−2), 0.17 eV above the valence-band top and 0.60 eV below the conduction-band bottom. That isn't among the levels above, since the state at a charge of −1 misses being stable by 0.08 eV where it comes nearest. In that state the hole traps itself. 51% of its orbital is on one Te, with 7% on another Te, 4.5 Å away. The first Te's bond to Mg, of 2.77 Å, lengthens by 0.05 Å, and its 2 bonds to Hg, of 2.78 Å, lengthen by 0.07 Å. The Te moves 0.49 Å relative to those neighbours.", "At a charge of 0 or above, the vacancy's holes can bond the anions around it in many ways. So further starting structures brought those anions together, or moved one towards the empty site. The most promising new structures, if any, were also relaxed in r²SCAN+rVV10, and count where it finds them clearly lower. A still lower one isn't ruled out. That near the valence-band top, and at so high a charge, (+2/0) may not lie in the gap at all, given the error of the correction for the cell's size.", "With the Fermi level at the valence-band top, the formation energy is 1.90 eV at a charge of −1. By these runs that charge is never stable.", "The level (+2/0) lies inside r²SCAN's own valence band, and would leave the gap if it moved with that edge to HSE06's. At a charge of +2 it has in effect become Te on Hg's site beside a vacancy of Te. No barrier to that change was calculated, so a plain vacancy may persist, with other levels. Only the nearest neighbours are listed, so longer bonds may be left out.", "Another form of this crystal is 1 meV per atom lower, so this one may be unstable to a distortion that this supercell can't hold.", "The remaining notes are on the crystal's structure and ground state.", "In r²SCAN+rVV10, a gap as narrow as this crystal's is often half the real one, or less."]}, "run_times": {"this_property": ["Our DFT code, r²SCAN single point, 2 runs (8 atoms): 5 s (32 k-points) and 10 s (128 k-points) on 4 vCPUs (Intel Xeon 6975P-C).", "Our DFT code, r²SCAN single point with band energies, 3 runs (8 atoms, 5×5×5 k-mesh): from 7 s (bands at 4 k-points) to 26 s (bands at 36 k-points) on 4 vCPUs, summing to 45 s.", "Our DFT code, HSE06 single point with band energies (8 atoms, 54 k-points, bands at 1 k-point): 41 s on 16 vCPUs (AMD EPYC).", "Our DFT code, r²SCAN DFPT permittivity and Born charges with their ground state (8 atoms, 32 k-points): 5.0 min on 4 vCPUs (Intel Xeon 6975P-C).", "Our DFT code, r²SCAN DFPT Γ-point phonons with their ground state (8 atoms, 32 k-points): 13 min on 4 vCPUs (Intel Xeon 6975P-C).", "pydefect, finite-size charge corrections, 28 runs: 2 to 4 s each on 4 vCPUs, summing to 69 s.", "Its runs, timed or not, include those on the perfect crystal, and any on an element, but not those behind its hull of competing phases."]}}